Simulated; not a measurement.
{"formula": "AgCuS", "space_group": "Cmcm", "property": "orbital make-up of the electronic states", "method": {"name": "r²SCAN, with Löwdin's projections of the states", "program": "our DFT code", "known_error": "In our tests on 61 crystals, our DFT code and VASP agreed within 0.05 eV on a centre and 1 point on a share nine times in ten, but another choice of orbitals often changes a share by 10 to 60% of itself, and typically moves a centre by 0.1 eV, or by 0.3 for an early metal's d and 0.7 for a metal's p."}, "notes": ["Our DFT code projects the states on free atoms' orbitals, made orthogonal by Löwdin's method, and our own script averages over energy, so counts and shares are approximate.", "A shell's centre is the mean energy of the middle 80% of its filled states, over all its element's atoms, and its marks are the means around their 10% and 90% points. Its count includes its share of the bonds, so a formally empty shell has one too.", "Energies are from the valence-band top, and states are counted down to −12 eV, or −17 for S 3p. A shell may have gaps between its marks, so its centre is a mean and needn't be a level. Weight in a distant band can pull a mark far out, and the centre too.", "The shares of the highest filled and the lowest empty state are means over any states that are degenerate with them. Those within 0.3 eV can differ, since a flatter band nearby can outweigh that state.", "The remaining notes are on the crystal's structure and ground state.", "r²SCAN puts Cu's and Ag's filled d levels too high, so such a compound's gap is typically 0.6 to 1.1 eV too narrow, and can close."], "caution": "Some of these results are doubtful; see the notes after them.", "values": {"filled_shells": {"Ag 4d": {"electrons_per_atom": 9.8, "centre_eV": -4.85, "lower_mark_eV": -6.3, "upper_mark_eV": -3.6}, "Cu 3d": {"electrons_per_atom": 9.7, "centre_eV": -2.84, "lower_mark_eV": -4.7, "upper_mark_eV": -1.7}, "S 3p": {"electrons_per_atom": 4.9, "centre_eV": -4.89, "lower_mark_eV": -7.1, "upper_mark_eV": -1.5}}, "shares_within_0.3_eV_of_the_valence_band_top_percent": {"S 3p": 47, "Cu 3d": 45, "Ag 4d": 4, "the rest": 4}, "shares_within_0.3_eV_of_the_conduction_band_bottom_percent": {"S 3p": 12, "Cu 3d": 8, "Ag 4d": 4, "the rest": 76}, "shares_of_the_highest_filled_state_percent": {"S 3p": 50, "Cu 3d": 43, "Ag 4d": 5, "the rest": 2}, "shares_of_the_lowest_empty_state_percent": {"S 3p": 30, "Cu 3d": 19, "Ag 4d": 10, "the rest": 41}}, "structure": {"cell": {"a": 3.93, "b": 6.766, "c": 8.273}, "sites": [["Ag", "4a", 0, 0, 0], ["Cu", "4c", 0, 0.4709, 0.25], ["S", "4c", 0, 0.8071, 0.25]], "relaxed_in": "r²SCAN", "starting_structure": "a measured one from the Crystallography Open Database"}, "ground_state": {"method": "r²SCAN", "program": "our DFT code", "energy_above_hull_meV_per_atom": 17, "magnetic_order": "none"}, "notes_on_the_results": {"notes": ["The rest of the states lies in shells that aren't named, such as most elements' outer s, or in no orbital, as between the atoms. At the conduction-band bottom it is so large that the named shells are a poor description. Most metals' empty p shells aren't projected on, so their neighbours' counts and shares take in part of that weight."]}, "run_times": {"this_property": ["Our DFT code, r²SCAN single point with density of states (6 atoms, 324 k-points, 1,792-point k-mesh for the density of states): 11 s on 16 vCPUs (AMD EPYC)."]}}